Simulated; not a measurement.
{"formula": "CaGdCuTe3", "space_group": "Cmcm", "property": "effective masses", "method": {"name": "r²SCAN+rVV10 without spin–orbit coupling or phonons, as the bare bands' conductivity masses, averaged over each edge's carriers at 300 K", "program": "The DFT code and BoltzTraP2 26.3.1", "known_error": "We have no test on magnets, whose masses depend strongly on the functional."}, "notes": ["A carrier's mass is the harmonic mean over directions.", "The distance to the next band is the least at one k-point, among the states within 0.1 eV of the edge.", "Spin–orbit coupling on its heavy atoms can change the masses markedly.", "The moments are held in their order, which a real crystal may have lost at 300 K. Another order, even of nearly the same energy, can halve or double a heavy mass.", "Coordinates of k are in the reciprocal axes of the conventional cell.", "The remaining notes are on the crystal's structure and ground state.", "Without spin–orbit coupling, a narrow gap in r²SCAN+rVV10 of a compound of Sb, Te, Hg or Tl can be too wide as well as too narrow.", "With spin–orbit coupling a gap in r²SCAN+rVV10 is usually too narrow, so it needn't be nearer the real one than the gap without.", "r²SCAN+rVV10 can choose the wrong magnetic order, or give one to a crystal that really has none."], "caution": "The crystal's structure or ground state is in some doubt; see the notes after the results.", "values": {"electron_mass_mₑ": 0.6, "electron_masses_by_direction_mₑ": {"along a": 0.26, "along b": 1.2, "along c": 3.5}, "electron_density_of_states_mass_mₑ": 1.2, "effective_density_of_conduction_states_at_300_K_per_cm3": 3.4e+19, "conduction_bottom_at": "zone-boundary point k = (0, 1, 0)", "distance_to_the_next_conduction_band_of_its_spin_eV": 0.41, "hole_mass_mₑ": 0.64, "hole_masses_by_direction_mₑ": {"along c": 0.33, "along a": 1.0, "along b": 1.4}, "hole_density_of_states_mass_mₑ": 0.79, "effective_density_of_valence_states_at_300_K_per_cm3": 1.8e+19, "valence_top_at": "Γ", "distance_to_the_next_valence_band_of_its_spin_eV": 0.01}, "structure": {"cell": {"a": 4.248, "b": 14.132, "c": 11.354}, "sites": [["Ca", "4c", 0, 0.2409, 0.25], ["Gd", "4a", 0, 0, 0], ["Cu", "4c", 0, 0.526, 0.25], ["Te", "4c", 0, 0.9127, 0.25], ["Te", "8f", 0, 0.3548, 0.5731]], "relaxed_in": "r²SCAN+rVV10", "starting_structure": "a calculated one from the Alexandria database"}, "ground_state": {"method": "r²SCAN+rVV10", "program": "dft", "energy_above_hull_meV_per_atom": 15, "magnetic_order": "antiferromagnetic", "kind_of_order_is_decided_in_this_method": false}, "notes_on_the_results": {"notes": ["The remaining notes are on the crystal's structure and ground state.", "The magnetic order is undecided, since the lowest states are too close to rank with confidence.", "The gap depends on the order: in r²SCAN+rVV10 and on the same k-points, another state, with a net moment of 7.0 μB per formula unit, has a gap that is 0.22 eV narrower."]}, "run_times": {"this_property": ["r²SCAN+rVV10 single point with band energies, 7 runs (12 atoms, 108 k-points, spin-polarised): from 36 s (bands at 53 k-points) to 88 s (bands at 254 k-points) on 16 vCPUs (Intel Xeon), summing to 7.3 min.", "BoltzTraP2, band interpolation and Boltzmann transport (12 atoms, 12 bands, 513 irreducible k-points): 48 s on 4 vCPUs (AMD EPYC).", "Together these used 2.0 vCPU-hours."]}}